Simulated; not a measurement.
{"formula": "CoRh2S4", "space_group": "Fd-3m", "property": "electric field gradients and quadrupole couplings", "method": {"name": "r²SCAN", "program": "dft", "known_error": "In our tests on 74 crystals, none a known magnet or with a U, 83 quadrupole couplings lay typically 10% from the measured ones, but small ones can be far off, and in four salts with nearly degenerate d orbitals Fe's Mössbauer splittings were mostly 1.6 to 3 times too large."}, "notes": ["The gradients are for atoms at rest. Vzz is the tensor's principal value of largest size. A coupling is the size of eQVzz/h, for the isotope's tabulated quadrupole moment Q (Stone, IAEA, INDC(NDS)-0833, 2021).", "The gradients are those of the magnetic state, whose order, uneven filling of the orbitals or slight distortion can give a site a gradient or an asymmetry that the structure's symmetry forbids. Where it makes a site's atoms differ, the largest is given. An NQR line leaves out the hyperfine field of that order, which would split it.", "The remaining notes are on the crystal's structure and ground state.", "r²SCAN's large moments can open a gap in a chalcogenide or pnictide of Fe, Co or Ni that is really a metal, as FeSe is, though a real gap may also be over twice as wide.", "r²SCAN can choose the wrong magnetic order, or give one to a crystal that really has none."], "structure": {"origin_choice": 2, "cell": {"a": 9.821}, "sites": [["Co", "8a", 0.125, 0.125, 0.125], ["Rh", "16d", 0.5, 0.5, 0.5], ["S", "32e", 0.2589, 0.2589, 0.2589]], "relaxed_in": "r²SCAN", "starting_structure": "a calculated one from the Materials Project"}, "values": {"sites": {"Co": {"Vzz_1e21_V_per_m2": 0.0}, "Rh": {"Vzz_1e21_V_per_m2": -4.09, "asymmetry": 0.0}, "S": {"Vzz_1e21_V_per_m2": 0.51, "asymmetry": 0.0, "Vzz_axis": "along ⟨111⟩ (towards a neighbouring Co)", "isotope": "33S", "quadrupole_coupling_size_MHz": 0.853, "highest_NQR_line_MHz": 0.427}}}, "ground_state": {"method": "r²SCAN", "program": "dft", "energy_above_hull_meV_per_atom": 0, "magnetic_order": "antiferromagnetic"}, "notes_on_the_results": {"notes": ["By Löwdin's projections, S's p orbital along the axis of Vzz holds 1.53 electrons, and the two across it 1.51 each on average. These counts move charge from anions to cations, so they compare only between sites with like neighbours, and to about 0.03 electron. So small an imbalance says little about the gradient."]}, "run_times": {"this_property": ["r²SCAN single point with electric field gradients (14 atoms, 6×6×6 k-mesh, spin-polarised): 68 s on 4 vCPUs (AMD EPYC).", "r²SCAN single point (14 atoms, 6×6×6 k-mesh, spin-polarised): 36 s on 4 vCPUs (AMD EPYC).", "Together these used 6.9 vCPU-minutes."]}}